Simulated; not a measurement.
{"formula": "Cu2MgSiTe3S", "space_group": "Cm", "property": "self-trapping of a carrier as a small polaron", "of": {"carrier": "electron"}, "method": {"name": "r²SCAN+rVV10 supercell at one k-point, searched from several distortions in PBEsol, with the carrier's self-interaction avoided by taking its energy from an orbital of the distorted, neutral cell and its forces from a run with a twentieth of it", "program": "VASP 6.6.1, with our DFT code for the permittivities", "known_error": "In 34 cases in oxides and halides, of which only three were free holes, it agreed with measurement on whether a carrier traps itself."}, "notes": ["A starting distortion around a single atom was calculated for Si and Cu, and for no other element.", "Only a few of the crystal's bonds and sites were distorted, so a trap elsewhere isn't ruled out.", "The values leave out spin–orbit coupling.", "The remaining notes are on the crystal's structure and ground state.", "r²SCAN+rVV10 puts Cu's and Ag's filled d levels too high, so such a compound's gap is typically 0.6 to 1.1 eV too narrow, and can close."], "structure": {"cell": {"a": 8.384, "b": 8.391, "c": 6.968, "beta": 125.8}, "sites": [["Cu", "4b", 0, 0.225, 0], ["Mg", "2a", 0.4545, 0, 0.4455], ["Si", "2a", 0.0048, 0, 0.4664], ["Te", "2a", 0.6314, 0, 0.2041], ["Te", "4b", 0.1253, 0.2365, 0.7413], ["S", "2a", 0.0916, 0, 0.2256]], "relaxed_in": "r²SCAN+rVV10", "starting_structure": "a calculated one from the Open Quantum Materials Database"}, "values": {"trapping_energy_eV": 0.0}, "ground_state": {"method": "r²SCAN+rVV10", "program": "our DFT code", "energy_above_hull_meV_per_atom": 87, "magnetic_order": "none"}, "notes_on_the_results": {"notes": ["The supercell has 48 atoms, and its images lie 10.9 Å apart. In that cell, at one mean-value k-point, away from Γ, VASP relaxed two starting distortions with PBEsol, in which none bound the electron, and then the likeliest of them with r²SCAN+rVV10. In r²SCAN+rVV10, at that k-point, the undistorted cell's lowest empty orbital is 47% on Te, 29% on Si, 11% on Cu and 10% on S, counting only what lies within spheres about the atoms, which would miss much of it if it is s-like.", "No self-trapped electron was found. From the likeliest starting structure it spread too far to count as localised in both functionals, even when the forces that it exerts on the atoms were artificially increased. So the trapping energy is given as 0. A large polaron, wider than the cell, isn't ruled out."]}, "run_times": {"this_property": ["Our DFT code, r²SCAN single point, 2 runs (8 atoms): 10 s (60 k-points) and 24 s (200 k-points) on 4 vCPUs (AMD EPYC).", "Our DFT code, r²SCAN single point with band energies, 2 runs (8 atoms, 60 k-points): 10 s (bands at 21 k-points) and 30 s (bands at 106 k-points) on 4 vCPUs (AMD EPYC).", "Our DFT code, r²SCAN DFPT Γ-point phonons, permittivity and Born charges with their ground state (8 atoms, 120 k-points, further k-points of its own for the field's response): 71 s on 16 vCPUs (AMD EPYC).", "pydefect, finite-size charge corrections: 3 s on 4 vCPUs (AMD EPYC)."]}}